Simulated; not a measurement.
{"step": "cyclo[CH(SiCl2)CHCHCHCH]* → (Cp)* + SiCl2*", "abbreviations": {"Cp": "cyclopentadienyl, C5H5"}, "face": "MnP-type RhSi(011)", "about": "Part of a network of reactions for the thermal atomic layer deposition of RhSi on itself. The slab was cut from the crystal at rev-vdW-DF2's lattice (a = 5.570, b = 3.107, c = 6.393 Å), and is 7.0 Å thick, with its lowest 50% of atoms held and Si outermost. In rev-vdW-DF2 it had the lowest surface energy of 38 endings of 9 low-index faces that aren't polar, each in its smallest cell, at chemical potentials midway between those of the film's equilibria with its two neighbouring solids. In rev-vdW-DF2's tests of this slab with Cl, CO and an adatom, a finer k-mesh than the energies' moved an energy of adsorption by up to 0.02 eV (1.2%), and more held layers by 0.05 eV (3.8%), where the percentages are of those energies' mean size. The film is taken to be this form of the crystal, though it may grow in another, or be amorphous.", "method": "Plane-wave PAW DFT in our DFT code. rev-vdW-DF2 made the structures and vibrations, from starts that learned potentials proposed, and r²SCAN+rVV10, optB88-vdW and RPBE are single points on those structures. optB88-vdW is close kin to rev-vdW-DF2, so their agreement shows little, and RPBE has no dispersion, so it binds large fragments too weakly. A star marks what is adsorbed. Each fragment is alone in its cell on a clean face, where a film that grows is crowded and rough. Energies are electronic, with no zero-point energy unless they say so. The slab is Rh48Si48, with its lowest 48 atoms held, in a cell of 1.58 nm² by 25 Å, with a dipole correction. Its k-mesh is 2×2 shifted for structures and 2×2 shifted for energies, which are extrapolated from a Gaussian smearing of 0.2 eV. Each energy had a search for lower electronic states. rev-vdW-DF2's also tested for a magnet, and the other methods have spin only where it found one. Wavenumbers are with the slab held still, so by the reduced mass the stretch of a bond to one of its atoms is too low, by up to about half where that atom is much the lighter. Reactants and products are each at their lowest found, and apart, from runs that aren't among those timed here. Atoms count as bonded within 1.22 times the sum of their covalent radii plus 0.1 Å, and hollows of different stacking aren't told apart.", "search": "The learned potential PET-MAD began 18 scans and 40 guesses with the bonds half made, and refined the lowest, which it also tried at 24 other places. Another learned potential climbed from 32 copies of the lowest tops. DFT tried 4 of the lowest paths, and a lower one may exist. Moves between sites and conformers are taken to be faster than the step. One calculator jumped between all these structures, which is the likely cause of any warning on its trajectory's energy.", "known_errors": ["Against 15 barriers of small molecules on Ru, Rh, Ir and NiAl, derived from measurements (three are those of functionals that match molecular beams, one of them RPBE), the mean absolute error was 0.41 eV (46% of the mean size) in rev-vdW-DF2, 0.50 (55%) in r²SCAN+rVV10, 0.35 (39%) in optB88-vdW and 0.16 (18%) in RPBE. On average rev-vdW-DF2 put the 7 from the gas 0.56 eV (77%) too low, the 5 splittings on the surface 0.29 eV (31%) too low and the 3 recombinations 0.28 eV (22%) too high. In rev-vdW-DF2, 29 differences between them of over 0.2 eV (0.87 on average) were 58% off, and 86% had the right sign. So rev-vdW-DF2 missed our pass mark (0.2 eV and 25%, with differences under 50% off and 85% right in sign). RPBE met it. Trends between faces are barely tested. No measured case had a halogen, a precursor or a large ligand, or was on Mo or a silicide.", "A random 162 steps were searched again on PET-MAD alone, about three times as hard and from another seed. In rev-vdW-DF2 its top was over 0.1 eV lower (about 14% of a typical barrier) in 24, and that much higher in 11. Only 10 of the lower ones were converged saddles that lead to the products, and those were at most 0.5 eV lower.", "As a test of the program alone, VASP made r²SCAN+rVV10 single points on the same structures for 1099 steps of smaller fragments without spin. Its barriers differed from our DFT code's by a mean 0.004 eV (0.6% of their mean size), and by at most 0.03."], "outcome": "The top is a saddle that was converged on DFT's forces, with a negative curvature along its mode. DFT relaxations from its two sides gave the structures before and after it. Those could stop at 0.05 eV/Å, so either may be a shelf and no true minimum.", "top_above_the_reactants_eV": {"rev-vdW-DF2": 0.96, "r²SCAN+rVV10": 1.11, "optB88-vdW": 0.94, "RPBE": 0.81, "range": "0.30 eV, 31% of their mean size (0.17 eV without RPBE)"}, "reaction_energy_eV": {"rev-vdW-DF2": 0.65, "r²SCAN+rVV10": 0.77, "optB88-vdW": 0.59, "RPBE": 0.2, "range": "0.57 eV, 103% of their mean size (0.18 eV without RPBE)", "signs": "agree"}, "rates": {"about": "By transition-state theory, at kT/h over the highest in free energy of the top and the two sides, with no tunnelling, diffusion or count of equivalent paths. Where two fragments meet, a constant is per site, and is to be multiplied by both coverages. The adsorbate's atoms vibrate harmonically on a rigid slab, with imaginary modes and those under 50 cm⁻¹ raised to that, which understates the entropy of what is loosely bound.", "°C": [200, 300, 400], "forward": {"rev-vdW-DF2_zero_point_change_to_the_top_eV": -0.04, "rev-vdW-DF2_prefactor_over_the_top_at_300_°C_per_s": "4.8e+13", "log10_rate_constant_per_s": {"rev-vdW-DF2": [3.7, 5.5, 6.8], "r²SCAN+rVV10": [2.2, 4.3, 5.7], "optB88-vdW": [4.0, 5.7, 7.0], "RPBE": [5.3, 6.9, 7.9], "range": [3.1, 2.6, 2.2], "range_without_RPBE": [1.8, 1.4, 1.3]}}, "backward": {"rev-vdW-DF2_zero_point_change_to_the_top_eV": -0.01, "rev-vdW-DF2_prefactor_over_the_top_at_300_°C_per_s": "5.5e+11", "log10_rate_constant_per_s": {"rev-vdW-DF2": [8.6, 9.1, 9.5], "r²SCAN+rVV10": [8.2, 8.9, 9.3], "optB88-vdW": [8.2, 8.8, 9.2], "RPBE": [5.4, 6.5, 7.3], "range": [3.2, 2.6, 2.2], "range_without_RPBE": [0.4, 0.3, 0.3]}}}, "in_rev-vdW-DF2": {"apart": {"cyclo[CH(SiCl2)CHCHCHCH]*": "Si to 2 Rh; C to 1 Si (×2); C to 1 Rh (×2)", "(Cp)*": "C to 1 Si", "SiCl2*": "Si to 2 Rh"}, "along_the_path": {"before": {"eV_against_the_top_on_the_structures_mesh": -0.97, "parting_Si2–C4_Å": 1.89, "bonded": "Si to 2 Rh; C to 1 Si (×2); C to 1 Rh (×2)"}, "top": {"eV_against_the_top_on_the_structures_mesh": 0.0, "parting_Si2–C4_Å": 2.45, "bonded": "Si to 2 Rh; C to 1 Si; C to 1 Rh"}, "after": {"eV_against_the_top_on_the_structures_mesh": -0.29, "parting_Si2–C4_Å": 3.36, "bonded": "Si to 2 Rh; C to 1 Si; C to 1 Rh"}}, "at_the_top": {"bonds_to_the_slab_Å": {"Si2–Rh(s)": [2.3, 2.65], "C6–Si(s)": [1.98], "C8–Rh(s)": [2.38]}, "own_bonds_Å": {"Cl1–Si2": 2.13, "Si2–Cl3": 2.11, "C4–C6": 1.49, "C6–C8": 1.5, "C8–C10": 1.42, "C4–C12": 1.4, "C10–C12": 1.42}, "bader_charge_e": -0.34, "bader_charges_e": {"Cl1": -0.73, "Si2": 1.68, "Cl3": -0.73, "C4": -0.18, "C6": -0.53, "C8": -0.1, "C10": -0.07, "C12": -0.04}, "work_function_eV": {"clean": 4.84, "with_it": 4.57}, "d_band_centre_of_the_bonded_atoms_when_clean_eV": -2.06, "largest_move_of_a_slab_atom_Å": 0.23, "wavenumbers_cm-1": "222i 38 68 89 109 125 132 146 161 203 232 274 281 450 486 544 639 747 769 780 818 846 884 896 917 967 1046 1057 1061 1212 1245 1338 1374 1419 3017 3084 3104 3115 3127", "structure_Å": "Cl1 0.00 0.00 2.34; Si2 -0.36 -1.88 1.41; Cl3 -1.82 -2.75 2.67; C4 1.47 -2.83 2.74; H5 1.08 -2.12 3.47; C6 2.81 -2.64 2.11; H7 3.53 -2.00 2.64; C8 3.24 -4.02 1.74; H9 4.28 -4.29 1.57; C10 2.22 -4.93 2.14; H11 2.28 -6.01 2.07; C12 1.19 -4.20 2.77; H13 0.29 -4.64 3.20; Rh(s) 0.40 -2.46 -0.68; Rh(s) -2.20 -1.44 -0.45; Si(s) 2.68 -2.05 0.22; Rh(s) 2.45 -4.43 -0.47"}}, "run_times": ["a search for a fragment's poses with the learned potential PET-MAD (109 atoms): 657 s on 16 vCPUs (AMD EPYC).", "a search for a step's saddles with the learned potential PET-MAD (109 atoms): 931 s on 16 vCPUs (AMD EPYC).", "rev-vdW-DF2 search for a saddle and its ends in our DFT code, with the learned potential PET-MAD choosing the steps, 2 runs (109 atoms): 558 to 2,258 s each on 16 vCPUs (AMD EPYC, Intel Xeon).", "rev-vdW-DF2 relaxation of a slab in our DFT code (96 atoms): 34 s on 16 vCPUs (AMD EPYC).", "rev-vdW-DF2 single point on a slab in our DFT code, with a search for lower electronic states, 3 runs (96 to 109 atoms): 30 to 313 s each on 16 vCPUs (AMD EPYC).", "r²SCAN+rVV10 single point on a slab in our DFT code, with a search for lower electronic states, 2 runs (96 to 109 atoms): 138 to 152 s each on 16 vCPUs (AMD EPYC).", "optB88-vdW single point on a slab in our DFT code, with a search for lower electronic states, 2 runs (96 to 109 atoms): 26 to 105 s each on 16 vCPUs (AMD EPYC, Intel Xeon).", "RPBE single point on a slab in our DFT code, with a search for lower electronic states, 2 runs (96 to 109 atoms): 19 to 26 s each on 16 vCPUs (AMD EPYC).", "searches for saddles and their ends with a learned potential, and not DFT (109 atoms): 23 s on one shared H100.", "rev-vdW-DF2 force constants of an adsorbate by finite differences in our DFT code, 3 runs (109 atoms): 495 to 1,084 s each on 16 vCPUs (AMD EPYC)."]}